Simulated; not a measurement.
{"formula": "NaH4I", "space_group": "Immm", "property": "orbital make-up of the electronic states", "method": {"name": "r²SCAN+rVV10, with Löwdin's projections of the states", "program": "our DFT code", "known_error": "In our tests on 61 crystals, our DFT code and VASP agreed within 0.05 eV on a centre and 1 point on a share nine times in ten, but another choice of orbitals often changes a share by 10 to 60% of itself, and typically moves a centre by 0.1 eV, or by 0.3 for an early metal's d and 0.7 for a metal's p."}, "notes": ["Our DFT code projects the states on free atoms' orbitals, made orthogonal by Löwdin's method, and our own script averages over energy, so counts and shares are approximate.", "A shell's centre is the mean energy of the middle 80% of its filled states, over all its element's atoms, and its marks are the means around their 10% and 90% points. Its count includes its share of the bonds, so a formally empty shell has one too.", "Energies are from the valence-band top, and states are counted down to −12 eV, or −17 for I 5p. A shell may have gaps between its marks, so its centre is a mean and needn't be a level. Weight in a distant band can pull a mark far out, and the centre too.", "The shares of the highest filled and the lowest empty state are means over any states that are degenerate with them. Those within 0.3 eV can differ, since a flatter band nearby can outweigh that state.", "These states are calculated without spin–orbit coupling, which would split I 5p.", "The remaining notes are on the crystal's structure and ground state.", "The gap in r²SCAN+rVV10 is typically 20 to 30% too narrow, by our tests.", "With spin–orbit coupling a gap in r²SCAN+rVV10 is usually too narrow, so it needn't be nearer the real one than the gap without."], "caution": "Some of these results are doubtful; see the notes after them.", "structure": {"cell": {"a": 4.362, "b": 4.407, "c": 12.831}, "sites": [["Na", "2a", 0, 0, 0], ["H", "8l", 0, 0.0846, 0.1971], ["I", "2c", 0.5, 0.5, 0]], "relaxed_in": "r²SCAN+rVV10", "starting_structure": "a calculated one from the Alexandria database"}, "values": {"filled_shells": {"H 1s": {"electrons_per_atom": 1.0, "centre_eV": -5.42, "lower_mark_eV": -5.7, "upper_mark_eV": -5.2}, "I 5p": {"electrons_per_atom": 5.8, "centre_eV": -0.68, "lower_mark_eV": -1.5, "upper_mark_eV": -0.2}}, "shares_within_0.3_eV_of_the_valence_band_top_percent": {"I 5p": 99, "the rest": 1}, "shares_within_0.3_eV_of_the_conduction_band_bottom_percent": {"H 1s": 54, "the rest": 46}, "shares_of_the_highest_filled_state_percent": {"I 5p": 100}, "shares_of_the_lowest_empty_state_percent": {"H 1s": 54, "the rest": 46}}, "ground_state": {"method": "r²SCAN+rVV10", "program": "our DFT code", "energy_above_hull_meV_per_atom": 47, "magnetic_order": "none"}, "notes_on_the_results": {"notes": ["The rest of the states lies in shells that aren't named, such as most elements' outer s, or in no orbital, as between the atoms. At the conduction-band bottom it is so large that the named shells are a poor description. Most metals' empty p shells aren't projected on, so their neighbours' counts and shares take in part of that weight.", "The remaining notes are on the crystal's structure and ground state.", "The crystal's relaxation began in space group P-1 with 6 atoms in the primitive cell, and ended within 0.03 Å of the higher symmetry of space group Immm."]}, "run_times": {"this_property": ["Our DFT code, r²SCAN+rVV10 single point with density of states (6 atoms, 144 k-points, 1,638-point k-mesh for the density of states): 16 s on 16 vCPUs (Intel Xeon)."]}}